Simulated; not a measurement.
{"material": "amorphous SiO₂/largely crystalline HfO₂ with an oxide layer of U, at 3.6×10¹⁴ cations/cm²", "family": "thinner and thicker dipole layers between amorphous silica and largely crystalline hafnia", "design": {"dopant": "U", "codopant": null, "share": 50, "cations": 4}, "added_cations_1e14_per_cm2": {"U": 3.63}, "method": "Learned potentials made this structure. NEP89 quenched the two films, and PET-MAD relaxed them, and then, with every mass set to 25 u, melted the middle of the stack at 5000 K, held it at 3200 K for 4.5 ps, cooled it to 1400 K in 9 ps and then to 100 K, and relaxed it. r²SCAN at 500 eV (PAW, Γ point, dipole correction) then relaxed it for up to 12 steps, towards 0.12 eV/Å. Atoms tagged 0 stayed where the potentials put them, and those tagged 2 moved as one body. The undoped stacks' and crystalline oxides' values were calculated beforehand in the DFT code, with the same PAW files. A threshold shift is the vacuum step of a blank, which is the same stack with a layer of HfO₂, less this stack's. The blank's layer has as many cations as this one. What HSE06 adds to the blank is taken from a blank with eight. No cell was tested for whether bonds still join the silica to the hafnia.", "check_against_measurements": "At this dose the method failed its check. With La, Al and Y, mean shifts from the blank were 0.165 V off, where predicting no shift gives 0.166, though the three came out in the measured order. From the stack with no layer, which wasn't the check's zero, they were 0.05 V off. The measured values were interpolated or scaled from other doses, and the other elements and quantities are unchecked at this one. No measured shift was compared for U.", "limits": "There is no silicon channel, gate metal or fixed charge, and the layer was put at the interface by hand. The potentials have no explicit long-range electrostatics. PET-MAD's energies favour large dipoles more than r²SCAN's do, so it probably exaggerates differences between layers. The slab's free faces can set its gap. The melt's height is fixed by an assumed volume for each oxide, which the added thickness mostly repeats.", "note": "This is one small glass. Its step scatters from glass to glass by 0.6 to 1.2 V, depending on the layer, so only the mean of many is a prediction. A state's shares are as the DFT code divides it among the atoms, and another division would give other shares.", "zero_of_the_shifts": "The blank only adds HfO₂ to HfO₂, which should shift nothing, yet its vacuum step lies 0.21 ± 0.05 V from that of the stack with no layer, for an unknown cause. So the zero of these shifts is unsure by about that much, and those from the blank were mostly more negative than the measured ones.", "threshold_shift_of_all_cells_V": {"mean": -0.295, "standard_error": 0.068, "cells": 122, "mean_from_the_stack_with_no_layer": -0.094}, "r2SCAN": {"vacuum_step_hafnia_less_silica_eV": -1.599, "slab_gap_eV": 1.198, "highest_filled_state_shares": {"O": 0.94, "Si": 0.01, "Hf": 0.04, "U": 0.01}, "lowest_empty_state_shares": {"O": 0.12, "Si": 0.0, "Hf": 0.01, "U": 0.88}, "threshold_shift_V": -0.876, "largest_force_left_eV_per_angstrom": 0.086, "dopants": {"U": {"effective_coordination_number": 4.72, "oxygen_bond_angstrom": 2.027, "share_of_its_oxygens_on_Si": 0.26, "share_of_its_oxygens_on_Hf": 0.68}}, "Si_O_Si_bridges": 40, "oxygens_on_one_Si": 16, "O_O_bonds": 0}, "structure_from_the_learned_potentials": {"cell_angstrom": [10.5, 10.5, 29.0], "elements": "O O O O O O Si Si Si O O O Si O Si Si Si Si O O O O O Si O O O Si O O Si O O O Si O O O Si O O Si O O O O O Si Si O Si O O O O O Si O O Si O Si O Si Si Si O O Si O O O O Hf Hf O Hf Hf O O Hf O O O Hf O O O O O O O Hf O Hf O O O O O Hf Hf O O O Hf Hf Hf O Hf O Hf O O O Hf O Hf O O O O O Hf O O O O O Hf O O Hf O Hf O O O Hf O O Hf Hf O O O O O U O O U O O U O U O O O", "tags": "1100110000001101000110000111010110110110110000010000101110000101010101111222211212222121212221212122212221121111211212122121111222121111111122121111111111111111", "positions_angstrom": [[0.897, 5.547, 12.798], [2.639, 5.801, 10.725], [2.245, 6.961, 6.271], [9.739, 0.756, 5.484], [0.552, 1.229, 11.316], [6.506, 9.754, 10.858], [4.377, 3.445, 7.052], [8.325, 4.834, 6.832], [2.793, 5.748, 7.199], [3.972, 4.904, 6.42], [1.731, 2.239, 9.122], [9.006, 8.667, 5.812], [2.604, 7.313, 15.766], [1.918, 9.7, 19.809], [6.05, 4.673, 9.06], [6.194, 9.081, 12.389], [5.438, 9.182, 6.888], [8.047, 7.608, 6.609], [8.058, 1.578, 7.255], [1.845, 3.484, 11.494], [3.886, 8.05, 10.663], [2.16, 9.079, 8.021], [0.265, 2.458, 7.061], [9.608, 6.411, 8.843], [4.755, 3.789, 8.612], [7.276, 4.105, 10.065], [4.656, 9.571, 12.667], [0.684, 10.141, 11.582], [3.973, 8.956, 6.213], [8.663, 4.101, 12.358], [6.451, 1.424, 7.132], [7.145, 9.677, 13.55], [6.136, 4.262, 12.96], [10.213, 9.863, 7.691], [8.777, 4.34, 10.717], [9.97, 3.333, 10.217], [1.187, 9.284, 5.614], [5.359, 5.893, 9.929], [2.29, 0.383, 18.747], [9.506, 5.06, 7.945], [9.29, 5.867, 10.346], [2.233, 4.975, 12.045], [5.422, 9.258, 8.531], [1.712, 4.614, 7.671], [3.032, 2.526, 6.938], [6.487, 8.022, 6.482], [5.645, 2.652, 6.42], [3.855, 6.578, 10.009], [9.346, 2.083, 6.394], [3.34, 6.514, 8.511], [2.411, 8.58, 6.485], [6.914, 4.845, 7.679], [6.122, 7.451, 12.59], [8.411, 7.38, 8.218], [0.39, 9.408, 10.156], [1.54, 6.109, 15.572], [0.905, 2.587, 10.528], [0.404, 7.352, 8.614], [8.251, 6.157, 5.895], [1.647, 2.975, 7.693], [6.047, 0.08, 6.329], [3.677, 9.505, 11.385], [5.942, 1.275, 8.665], [7.406, 3.304, 13.113], [10.173, 9.781, 6.07], [5.596, 10.433, 9.632], [8.738, 3.546, 5.911], [4.138, 0.164, 10.324], [0.667, 8.96, 8.635], [6.326, 0.955, 16.044], [2.21, 9.752, 11.931], [4.902, 2.087, 18.059], [7.236, 6.712, 17.463], [2.102, 4.555, 21.984], [9.099, 4.549, 21.99], [0.35, 0.414, 21.692], [0.355, 7.139, 23.085], [5.791, 10.482, 17.865], [5.618, 9.497, 19.773], [7.353, 5.664, 21.705], [9.24, 0.211, 18.074], [7.353, 0.415, 21.699], [5.604, 5.995, 23.516], [0.334, 3.136, 21.501], [3.851, 1.886, 23.085], [7.569, 2.995, 14.758], [2.1, 0.746, 23.502], [7.193, 3.7, 17.449], [5.599, 3.183, 23.469], [5.413, 8.642, 17.192], [2.11, 8.439, 23.448], [3.869, 8.388, 21.496], [0.346, 1.887, 23.084], [7.436, 1.741, 12.725], [3.86, 7.141, 23.084], [9.029, 4.383, 19.893], [9.106, 8.436, 23.462], [7.371, 1.137, 18.755], [2.106, 5.999, 23.508], [2.093, 3.185, 23.451], [5.605, 9.8, 21.98], [7.052, 7.941, 19.214], [9.102, 0.741, 23.51], [3.854, 0.415, 21.69], [5.61, 8.437, 23.46], [5.214, 6.651, 16.927], [7.647, 0.778, 14.542], [5.605, 4.55, 21.993], [10.434, 3.048, 15.934], [5.231, 5.943, 13.567], [4.5, 4.66, 17.531], [0.08, 9.384, 14.845], [5.596, 0.74, 23.508], [2.018, 3.3, 17.466], [1.744, 3.616, 14.392], [7.349, 1.887, 23.092], [8.972, 7.205, 19.3], [9.101, 9.8, 21.983], [7.67, 9.38, 17.911], [9.108, 5.993, 23.514], [3.859, 3.136, 21.504], [9.414, 7.932, 15.263], [3.857, 5.663, 21.7], [0.217, 3.947, 18.874], [9.582, 2.28, 18.585], [5.709, 3.986, 19.863], [5.935, 5.357, 15.427], [9.092, 3.184, 23.468], [7.347, 3.134, 21.507], [2.103, 9.805, 21.976], [9.499, 9.859, 19.839], [0.351, 5.661, 21.699], [0.26, 8.121, 19.461], [2.011, 7.201, 19.612], [9.176, 6.951, 16.99], [10.343, 5.438, 17.696], [4.215, 2.76, 15.386], [3.178, 7.323, 17.319], [3.658, 8.205, 19.179], [5.22, 6.898, 19.144], [0.349, 8.386, 21.499], [7.357, 7.141, 23.091], [7.608, 3.019, 19.354], [7.359, 8.385, 21.502], [9.256, 0.281, 15.725], [2.08, 4.413, 19.817], [1.42, 0.797, 14.725], [4.082, 6.997, 15.07], [1.749, 2.092, 15.978], [1.088, 0.633, 17.677], [10.327, 8.702, 17.57], [0.186, 4.741, 14.635], [9.095, 5.48, 15.269], [2.628, 1.762, 19.51], [3.807, 3.46, 19.122], [10.331, 9.693, 12.878], [5.806, 3.282, 16.188], [3.615, 10.194, 18.1], [3.542, 5.165, 12.969], [1.889, 8.669, 15.295]]}, "structure_after_r2SCAN": {"cell_angstrom": [10.5, 10.5, 29.0], "elements": "O O O O O O Si Si Si O O O Si O Si Si Si Si O O O O O Si O O O Si O O Si O O O Si O O O Si O O Si O O O O O Si Si O Si O O O O O Si O O Si O Si O Si Si Si O O Si O O O O Hf Hf O Hf Hf O O Hf O O O Hf O O O O O O O Hf O Hf O O O O O Hf Hf O O O Hf Hf Hf O Hf O Hf O O O Hf O Hf O O O O O Hf O O O O O Hf O O Hf O Hf O O O Hf O O Hf Hf O O O O O U O O U O O U O U O O O", "tags": "1100110000001101000110000111010110110110110000010000101110000101010101111222211212222121212221212122212221121111211212122121111222121111111122121111111111111111", "positions_angstrom": [[0.913, 5.648, 12.609], [2.619, 5.751, 10.614], [2.245, 6.961, 6.271], [9.739, 0.756, 5.484], [0.55, 1.248, 11.298], [6.556, 9.819, 10.791], [4.377, 3.445, 7.052], [8.325, 4.834, 6.832], [2.793, 5.748, 7.199], [3.972, 4.904, 6.42], [1.731, 2.239, 9.122], [9.006, 8.667, 5.812], [2.757, 7.425, 15.482], [2.087, 9.968, 19.426], [6.05, 4.673, 9.06], [6.266, 9.103, 12.273], [5.438, 9.182, 6.888], [8.047, 7.608, 6.609], [8.058, 1.578, 7.255], [1.84, 3.475, 11.477], [3.871, 8.017, 10.69], [2.16, 9.079, 8.021], [0.265, 2.458, 7.061], [9.608, 6.411, 8.843], [4.755, 3.789, 8.612], [7.297, 4.11, 10.05], [4.724, 9.543, 12.62], [0.706, 10.166, 11.568], [3.973, 8.956, 6.213], [8.758, 4.177, 12.28], [6.451, 1.424, 7.132], [7.228, 9.684, 13.428], [6.182, 4.228, 12.854], [10.213, 9.863, 7.691], [8.819, 4.36, 10.633], [9.989, 3.339, 10.147], [1.187, 9.284, 5.614], [5.362, 5.88, 9.951], [2.453, 0.626, 18.358], [9.506, 5.06, 7.945], [9.305, 5.894, 10.342], [2.269, 4.966, 11.956], [5.422, 9.258, 8.531], [1.712, 4.614, 7.671], [3.032, 2.526, 6.938], [6.487, 8.022, 6.482], [5.645, 2.652, 6.42], [3.854, 6.566, 9.993], [9.346, 2.083, 6.394], [3.34, 6.514, 8.511], [2.411, 8.58, 6.485], [6.914, 4.845, 7.679], [6.26, 7.472, 12.386], [8.411, 7.38, 8.218], [0.407, 9.417, 10.157], [1.648, 6.255, 15.282], [0.907, 2.588, 10.499], [0.404, 7.352, 8.614], [8.251, 6.157, 5.895], [1.647, 2.975, 7.693], [6.047, 0.08, 6.329], [3.691, 9.493, 11.378], [5.942, 1.275, 8.665], [7.501, 3.333, 12.932], [10.173, 9.781, 6.07], [5.59, 10.449, 9.604], [8.738, 3.546, 5.911], [4.137, 0.147, 10.312], [0.667, 8.96, 8.635], [6.409, 1.105, 15.695], [2.231, 9.77, 11.928], [5.055, 2.317, 17.733], [7.382, 6.911, 17.184], [2.293, 4.868, 21.59], [9.29, 4.862, 21.596], [0.541, 0.726, 21.299], [0.546, 7.451, 22.692], [5.941, 10.686, 17.509], [5.784, 9.763, 19.417], [7.544, 5.977, 21.312], [9.348, 0.497, 17.723], [7.544, 0.728, 21.306], [5.795, 6.308, 23.123], [0.525, 3.448, 21.108], [4.042, 2.198, 22.691], [7.79, 3.049, 14.546], [2.291, 1.058, 23.109], [7.336, 3.932, 17.1], [5.79, 3.496, 23.076], [5.549, 8.827, 16.9], [2.301, 8.751, 23.055], [4.06, 8.7, 21.103], [0.537, 2.2, 22.691], [7.52, 1.788, 12.49], [4.051, 7.453, 22.691], [9.209, 4.661, 19.507], [9.297, 8.748, 23.069], [7.513, 1.41, 18.358], [2.297, 6.311, 23.115], [2.284, 3.498, 23.058], [5.796, 10.113, 21.587], [7.216, 8.19, 18.894], [9.293, 1.053, 23.116], [4.045, 0.728, 21.297], [5.801, 8.75, 23.066], [5.387, 6.837, 16.632], [7.79, 0.822, 14.28], [5.796, 4.862, 21.599], [10.591, 3.178, 15.652], [5.318, 5.995, 13.316], [4.648, 4.865, 17.176], [0.225, 9.466, 14.825], [5.787, 1.053, 23.114], [2.228, 3.504, 17.1], [1.827, 3.804, 14.115], [7.54, 2.199, 22.698], [9.167, 7.474, 18.93], [9.292, 10.112, 21.589], [7.811, 9.612, 17.587], [9.299, 6.306, 23.12], [4.05, 3.449, 21.11], [9.613, 7.922, 14.956], [4.048, 5.975, 21.306], [0.426, 4.137, 18.597], [9.745, 2.508, 18.3], [5.899, 4.249, 19.472], [6.135, 5.531, 15.145], [9.283, 3.496, 23.074], [7.538, 3.446, 21.113], [2.294, 10.117, 21.583], [9.69, 10.124, 19.456], [0.542, 5.974, 21.306], [0.45, 8.407, 19.081], [2.185, 7.48, 19.283], [9.324, 7.079, 16.746], [10.577, 5.618, 17.413], [4.384, 2.957, 15.036], [3.348, 7.467, 17.019], [3.84, 8.445, 18.83], [5.386, 7.134, 18.849], [0.54, 8.699, 21.106], [7.548, 7.453, 22.698], [7.806, 3.277, 18.998], [7.55, 8.697, 21.108], [9.355, 0.42, 15.538], [2.314, 4.705, 19.425], [1.509, 0.98, 14.424], [4.221, 7.088, 14.777], [1.95, 2.296, 15.604], [1.262, 0.864, 17.275], [10.531, 8.923, 17.145], [0.203, 4.934, 14.423], [9.115, 5.513, 15.217], [2.758, 2.004, 19.145], [3.994, 3.682, 18.774], [10.338, 9.788, 12.872], [5.982, 3.463, 15.837], [3.777, 10.46, 17.702], [3.604, 5.206, 12.819], [2.088, 8.802, 15.022]]}, "run_times": ["melt and quench of 2 cells with the learned potential PET-MAD, 64 runs (160 atoms): 1,976 to 4,891 s each on 4 vCPUs (AMD EPYC, Intel Xeon).", "r²SCAN relaxation, 128 runs (160 atoms): 357 to 4,882 s each on 16 vCPUs (AMD EPYC, Intel Xeon).", "HSE06 single point, 4 runs (160 atoms): 571 to 777 s each on 16 vCPUs (AMD EPYC)."]}